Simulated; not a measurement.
{"formula": "CsNiPu2Se4", "space_group": "Cmcm", "property": "magnetic ground state among collinear orders", "method": {"name": "r²SCAN+rVV10", "program": "dft", "known_error": "On compounds of Ce, Yb and the actinides in our tests, it told rightly whether a magnet has a net moment or is an antiferromagnet in 29 of 41, and gave moments to 30 of 43 that have no magnetic order."}, "notes": ["The moments are spins alone, and a site's is that within a sphere whose radius is about 0.4 of its atom's shortest bond.", "A label such as Se1 counts that element's sites, in the structure's order.", "The values with spin–orbit coupling rest on a further run, with no atom moved and the spins started along c. All the others leave it out. A small change in an actinide's spin doesn't show that the coupling matters little.", "The polarisation is averaged over about 0.1 eV.", "A partly filled 5f shell has several states in r²SCAN, and a calculation can end in one that is up to 0.1 eV per atom above the lowest, with another gap and another ranking of the magnetic orders. In our tests, r²SCAN's volumes for metals with moments on plutonium ran from 6% too small to 10% too large.", "The moments on plutonium are the spins alone, without the orbital moment, which opposes the spin and is usually as large or larger. The real moments on plutonium, and their order, may be quite different, and in many such metals they vanish. With five 5f electrons plutonium's real moment is about 1 μB at most, and with six it is zero, so a larger spin here doesn't mean a larger real moment.", "Without a U, r²SCAN+rVV10 can turn an insulating sulfide or selenide with moments into a metal, as r²SCAN did GaV₄S₈ in our tests, though most such metals had no gap in HSE06 either.", "r²SCAN+rVV10 can give a metal moments that are too large, or that the real one lacks, and can choose the wrong order."], "caution": "Some of these results are doubtful; see the notes after them.", "values": {"magnetic_order": "ferrimagnetic", "kind_of_order_is_decided_in_this_method": false, "net_moment_μB_per_formula_unit": 9.0, "magnetisation_T": 0.47, "site_moments_μB": {"Ni": -0.93, "Pu": 4.82, "Se1": -0.08, "Se2": -0.1, "Se3": -0.09}, "spin_polarisation_at_fermi_level_percent": 100, "whole_band_gap_of_the_insulating_spin_eV": 1.57, "with_spin_orbit": {"sizes_of_spin_moments_μB": {"Ni": 0.9, "Pu": 4.64}, "net_spin_moment_μB_per_formula_unit": 8.73}, "without_it_on_the_same_k_points": {"sizes_of_spin_moments_μB": {"Ni": 0.93, "Pu": 4.82}, "net_spin_moment_μB_per_formula_unit": 9.0}, "list_of_orders": [{"order": "the ground state's order (spins opposed in all of the Ni–Pu pairs at 3.49 Å, none of the Pu–Pu pairs at 4.28 Å, none at 4.35 Å, all of the Ni–Pu pairs at 5.33 Å, none of the Pu–Pu pairs at 5.51 Å and none at 5.99 Å)", "energy_meV_per_magnetic_atom": 0}, {"order": "spins opposed in all of the Ni–Pu pairs at 3.49 Å, none of the Pu–Pu pairs at 4.28 Å, all at 4.35 Å, none of the Ni–Pu pairs at 5.33 Å, none of the Pu–Pu pairs at 5.51 Å and none at 5.99 Å", "energy_meV_per_magnetic_atom": 0.5}, {"order": "spins opposed in all of the Ni–Pu pairs at 3.49 Å, all of the Pu–Pu pairs at 4.28 Å, none at 4.35 Å, all of the Ni–Pu pairs at 5.33 Å, none of the Pu–Pu pairs at 5.51 Å and all at 5.99 Å", "energy_meV_per_magnetic_atom": 3.8}]}, "structure": {"cell": {"a": 4.195, "b": 14.751, "c": 14.361}, "sites": [["Cs", "4c", 0, 0.104, 0.25], ["Ni", "4c", 0, 0.8345, 0.25], ["Pu", "8f", 0, 0.3663, 0.0581], ["Se", "4a", 0, 0, 0], ["Se", "4c", 0, 0.4159, 0.25], ["Se", "8f", 0, 0.257, 0.6116]], "relaxed_in": "r²SCAN+rVV10", "starting_structure": "a calculated one from the Alexandria database"}, "ground_state": {"method": "r²SCAN+rVV10", "program": "dft", "energy_above_hull_meV_per_atom": 30}, "notes_on_the_results": {"notes": ["By their coarse meshes of k-points, the list's energies can be several meV off.", "The magnetic order is undecided, since the lowest states are too close to rank with confidence. One of them has opposed spins and no net moment, and the values are for another. Spins are opposed in all of the Ni–Pu pairs at 3.49 Å and in none of the Ni–Ni pairs at 4.19 Å. The pairs that Se bridges at over 140° are Ni–Se–Pu at 5.33 Å (179°), all opposed; and Pu–Se–Pu at 5.51 Å (150°) and 5.99 Å (180°), all parallel.", "No state is clearly lower than this one, of those found from 21 collinear starts. The list's distances and energies, per Ni or Pu atom, are from rougher runs with fewer k-points, on the structure relaxed from parallel spins. Some spins of a parallel start turned over by themselves, so there is no relaxed parallel state to compare with. The list leaves out further states, from +5.8 up.", "It is a half-metal, with its gap in the minority spin. DFT can miss strong correlation in the 5f bands of plutonium, so the real states at the Fermi level may be quite different."]}}